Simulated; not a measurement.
{"formula": "LaRu2SbN", "space_group": "Cmcm", "property": "orbital make-up of the electronic states", "method": {"name": "r²SCAN, with Löwdin's projections of the states", "program": "our DFT code", "known_error": "In our tests on 61 crystals, our DFT code and VASP agreed within 0.05 eV on a centre and 1 point on a share nine times in ten, but another choice of orbitals often changes a share by 10 to 60% of itself, and typically moves a centre by 0.1 eV, or by 0.3 for an early metal's d and 0.7 for a metal's p."}, "notes": ["Our DFT code projects the states on free atoms' orbitals, made orthogonal by Löwdin's method, and our own script averages over energy, so counts and shares are approximate.", "A shell's centre is the mean energy of the middle 80% of its filled states, over all its element's atoms, and its marks are the means around their 10% and 90% points. Its count includes its share of the bonds, so a formally empty shell has one too.", "What a shell has below the lowest energy that is counted, as in the 2s bands of N, O and F, is left out, so its count can be short.", "Energies are from the Fermi level, and states are counted down to −12 eV, or −17 for Sb 5s. A shell may have gaps between its marks, so its centre is a mean and needn't be a level. Weight in a distant band can pull a mark far out, and the centre too.", "Densities of states are of both spins, and are converged to about 5%, except beside narrow peaks and in dips. Those at the Fermi level are averaged over about 0.1 eV, so beside a steep edge they take in its tail.", "The rest of the states lies in shells that aren't named, such as most elements' outer s, or in no orbital, as between the atoms. Most metals' empty p shells aren't projected on, so their neighbours' counts and shares take in part of that weight.", "The d shell of La is wide enough to take in part of the neighbours' states, so its weight in the filled states and at the Fermi level can be too high.", "The f shell of La is empty in the free atom, so its count is mixed in from other states, and its weight in the filled states and at the Fermi level depends much on the projection.", "These states are calculated without spin–orbit coupling, which would split Sb 5p."], "structure": {"cell": {"a": 4.088, "b": 11.828, "c": 7.456}, "sites": [["La", "4c", 0, 0.452, 0.25], ["Ru", "8f", 0, 0.1525, 0.0503], ["Sb", "4c", 0, 0.7284, 0.25], ["N", "4a", 0, 0, 0]], "relaxed_in": "r²SCAN", "starting_structure": "a calculated one from the Alexandria database"}, "values": {"filled_shells": {"La 5d": {"electrons_per_atom": 2.0, "centre_eV": -2.91, "lower_mark_eV": -7.0, "upper_mark_eV": -0.6}, "La 4f": {"electrons_per_atom": 0.2, "centre_eV": -2.11, "lower_mark_eV": -5.6, "upper_mark_eV": -0.3}, "Ru 4d": {"electrons_per_atom": 7.2, "centre_eV": -2.76, "lower_mark_eV": -6.0, "upper_mark_eV": -0.9}, "Sb 5s": {"electrons_per_atom": 1.4, "centre_eV": -10.64, "lower_mark_eV": -11.1, "upper_mark_eV": -7.6}, "Sb 5p": {"electrons_per_atom": 3.2, "centre_eV": -4.31, "lower_mark_eV": -5.7, "upper_mark_eV": -1.8}, "N 2p": {"electrons_per_atom": 3.8, "centre_eV": -5.82, "lower_mark_eV": -6.9, "upper_mark_eV": -2.9}}, "states_at_the_fermi_level_per_eV_per_atom": 0.34, "mean_states_per_eV_per_atom_in_ranges_from_the_fermi_level": {"−1.5 to 0 eV": 0.68, "−0.3 to 0 eV": 0.38, "0 to 0.3 eV": 0.31, "0 to 1.5 eV": 0.67}, "shares_at_the_fermi_level_percent": {"Ru 4d": 59, "La 5d": 14, "N 2p": 8, "Sb 5p": 7, "La 4f": 5, "Sb 5s": 1, "the rest": 6}, "states_at_the_fermi_level_per_eV_per_atom_of_its_element": {"La 5d": 0.24, "La 4f": 0.08, "Ru 4d": 0.5, "Sb 5s": 0.018, "Sb 5p": 0.12, "N 2p": 0.14}}, "ground_state": {"method": "r²SCAN", "program": "our DFT code", "energy_above_hull_meV_per_atom": 64, "magnetic_order": "none"}, "notes_on_the_results": {"notes": ["Within 1.5 eV of the Fermi level the density of states, per eV and atom and averaged over about 0.1 eV, is highest (1.24) at −1.15 eV. Within 1.5 eV of the Fermi level it is lowest (0.30) at +0.10 eV."]}, "run_times": {"this_property": ["Our DFT code, r²SCAN single point with density of states (10 atoms, 405 k-points, 2,601-point k-mesh for the density of states): 37 s on 16 vCPUs (AMD EPYC)."]}}